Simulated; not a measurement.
{"formula": "NiTiO3", "space_group": "R-3", "property": "the electronic and static permittivities, Born charges and optical vibrations at Γ", "method": {"name": "the dielectric response, starting from the crystal as relaxed in PBEsol", "program": "our DFT code", "run_in": "PBEsol", "as_run": ["Our DFT code calculated the response to a field and the vibrations at Γ by perturbation theory in PBEsol, for the relaxed crystal, in its magnetic order."], "by_quantity": ["birefringence: PBEsol, of the electrons alone, at long wavelengths; in size", "refractive index: PBEsol, of the electrons alone, at long wavelengths"], "in_general": "Perturbation theory gives the electronic permittivity and, except in most magnets, the Born charges. Where it can't take the ground state's functional, another stands in. Harmonic vibrations give the ions' part. Against measurements, r²SCAN's electronic permittivity was typically 5% off (HSE06's 2%), at worst 31% high or 66% low, and the top frequency 3%. Across 120 crystals, r²SCAN's static permittivity was typically 4% off below 20, and 21% above. Our DFT code gives the electrons' response and force constants. A repeat uses VASP. Our own scripts take slopes where runs give only forces or Berry phases, impose symmetry and sum rules, find the modes, and apply Gonze and Lee's formulas.", "caveats": ["In our tests r²SCAN's ε∞ was 7% above measurement in GaAs, but 29% in Cu₂O, whose band edge has d states."]}, "notes": ["Our DFT code calculated the response to a field and the vibrations at Γ by perturbation theory in PBEsol, for the relaxed crystal, in its magnetic order."], "caution": "Some of these results are doubtful; see the notes after them.", "structure": {"cell": {"a": 5.002, "c": 13.552}, "sites": [["Ni", "6c", 0, 0, 0.1518], ["Ti", "6c", 0, 0, 0.356], ["O", "18f", 0.0107, 0.6973, 0.252]], "relaxed_in": "PBEsol", "starting_structure": "a measured one from the Crystallography Open Database"}, "values": {"electronic_permittivity": 9.96, "static_permittivity": 26.4, "refractive_index": 3.156, "birefringence": 0.053, "lowest_optical_vibration_at_Γ_in_cm⁻¹": 197, "highest_vibration_at_Γ_without_the_longitudinal_shift_in_cm⁻¹": 655, "highest_vibration_at_Γ_with_the_longitudinal_shift_in_cm⁻¹": 677}, "notes_on_the_results": {"notes": ["Electronic permittivity ε∞, with the ions held: 9.85 in the plane of a and b and 10.18 along c, with a mean of 9.96. Well below the gap and above the vibrations, the mean gives a refractive index of 3.156, and the birefringence is 0.053, with the higher index for a field along c. In PBEsol, whose gaps are usually too narrow, the least direct gap is only 1.11 eV, so the index and the figures that follow from it may be too large. In our tests r²SCAN's ε∞ was 7% above measurement in GaAs, but 29% in Cu₂O, whose band edge has d states.", "Born charges in e, as means over directions: Ni +2.06, Ti +5.67 (principal values +4.71, +6.14 and +6.14), O −2.58 (principal values −3.91, −2.49 and −1.32).", "Static permittivity, with the ions free and the cell held: 28.7 in the plane of a and b and 21.9 along c, with a mean of 26.4. Of the 16.5 that the ions add to the mean, 6.60 comes from the vibration at 306 cm⁻¹ (kinetic energy 78% O and 19% Ni), 2.36 from that at 528 cm⁻¹ (87% O and 12% Ti) and 2.00 from that at 272 cm⁻¹ (52% Ni and 45% O). The lowest vibration that adds 0.1 or more is at 229 cm⁻¹ (50% Ti and 40% Ni), and adds 1.85. The polar vibrations' mean frequency, weighted by what each adds and taken over inverse squares, is 319 cm⁻¹.", "Optical vibrations at Γ, without the longitudinal shift, run from 197 to 655 cm⁻¹, and number 27. The lowest one's kinetic energy is 78% Ni and 20% Ti, and the highest one's 99% O. With the field that a long polar wave brings, the highest frequency in any direction is 677 cm⁻¹, and that vibration's kinetic energy is 71% O and 27% Ti."], "on_the_method": {"caveats": ["In PBEsol, whose gaps are usually too narrow, the least direct gap is only 1.11 eV, so the index and the figures that follow from it may be too large."]}}, "run_times": {"this_calculation": ["Our DFT code, PBEsol DFPT Γ-point phonons, permittivity and Born charges with their ground state (20 atoms, 108 k-points, 256-point k-mesh for the field's response in a reduced basis, spin-polarised): 13 min on 16 vCPUs (Intel Xeon)."]}}